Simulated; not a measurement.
{"formula": "AgCrF4", "space_group": "P2_1/c", "property": "electric field gradients and quadrupole couplings", "method": {"name": "r²SCAN+U (U = 1 eV on Cr)", "program": "dft", "known_error": "In our tests on 74 crystals, none a known magnet or with a U, 83 quadrupole couplings lay typically 10% from the measured ones, but small ones can be far off, and in four salts with nearly degenerate d orbitals Fe's Mössbauer splittings were mostly 1.6 to 3 times too large."}, "notes": ["The gradients are for atoms at rest. Vzz is the tensor's principal value of largest size. A coupling is the size of eQVzz/h, for the isotope's tabulated quadrupole moment Q (Stone, IAEA, INDC(NDS)-0833, 2021). A site's number counts its element's sites in the structure's order.", "The gradients are those of the magnetic state, whose order, uneven filling of the orbitals or slight distortion can give a site a gradient or an asymmetry that the structure's symmetry forbids. Where it makes a site's atoms differ, the largest is given. An NQR line leaves out the hyperfine field of that order, which would split it.", "The remaining notes are on the crystal's structure and ground state.", "In our tests on five chlorides and bromides, the gap in r²SCAN with a U was up to 1.5 eV too narrow. We have tested no fluoride, whose gap may be several eV too narrow.", "r²SCAN+U can choose the wrong magnetic order, or give one to a crystal that really has none."], "caution": "The crystal's structure or ground state is in some doubt; see the notes after the results.", "values": {"sites": {"Ag": {"Vzz_1e21_V_per_m2": 10.9, "asymmetry": 0.59}, "Cr": {"Vzz_1e21_V_per_m2": -5.07, "asymmetry": 0.1, "Vzz_axis": "towards a neighbouring F", "isotope": "53Cr", "quadrupole_coupling_size_MHz": 18.4, "highest_NQR_line_MHz": 9.2}, "F1": {"Vzz_1e21_V_per_m2": 9.14, "asymmetry": 0.54}, "F2": {"Vzz_1e21_V_per_m2": 11.0, "asymmetry": 0.44}}}, "structure": {"cell": {"a": 5.975, "b": 4.957, "c": 5.253, "beta": 97.3}, "sites": [["Ag", "2a", 0, 0, 0], ["Cr", "2d", 0.5, 0, 0.5], ["F", "4e", 0.2014, 0.1201, 0.4154], ["F", "4e", 0.4104, 0.8167, 0.7958]], "relaxed_in": "r²SCAN+U (U = 1 eV on Cr)", "starting_structure": "a calculated one, made by putting other elements into a structure from the Materials Project or the Crystallography Open Database and relaxing it with the learned potential PET-OMat"}, "ground_state": {"method": "r²SCAN+U", "program": "dft", "energy_above_hull_meV_per_atom": 13, "magnetic_order": "ferromagnetic", "kind_of_order_is_decided_in_this_method": false}, "notes_on_the_results": {"notes": ["Among the atoms of Cr, Vzz lies along 2 different directions.", "By Löwdin's projections, Cr's d orbitals hold 4.04 electrons, and dxy + dx²−y² − (dxz + dyz)/2 − dz² is −0.08, with z along the axis of Vzz. These counts move charge from anions to cations, so they compare only between sites with like neighbours, and to about 0.03 electron. A positive imbalance makes Vzz more positive, but uneven p orbitals, which aren't counted, often outweigh it.", "The remaining notes are on the crystal's structure and ground state.", "The crystal's relaxation moved far from the starting structure.", "The magnetic order is undecided, since the lowest states are too close to rank with confidence.", "The gap depends on the order: in r²SCAN+U and on the same k-points, another state, with opposed spins and no net moment, has a gap that is 0.44 eV wider."]}, "run_times": {"this_property": ["r²SCAN+U single point with electric field gradients (12 atoms, 250 k-points, spin-polarised): 20 s on 16 vCPUs (AMD EPYC).", "r²SCAN+U single point (12 atoms, 250 k-points, spin-polarised): 21 s on 16 vCPUs (AMD EPYC).", "Together these used 11 vCPU-minutes."]}}